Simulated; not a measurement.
{"formula": "CaV2O6", "space_group": "C2/c", "property": "infrared spectrum", "method": {"name": "r²SCAN, from the harmonic vibrations at Γ and the Born charges", "program": "dft", "known_error": "In our tests of r²SCAN on 200 measured infrared and Raman lines of 41 crystals, half of the frequencies were within 1.6% and nine in ten within 7%, soft ones worst, but no intensity was compared with a measurement."}, "notes": ["By symmetry, the optical modes are 13Ag + 14Bg, seen in Raman spectra alone; and 12Au + 12Bu, seen in infrared spectra alone.", "Only a few kinds of bond are examined in naming a mode's motion, so it may also stretch others.", "The lines are at their harmonic, transverse frequencies. Stability away from Γ wasn't calculated. Intensities are areas, averaged over directions and for a mole of the formula as it's written. A relative one has the largest as 100, and is null where symmetry forbids the line. Brackets give the direction of the field that is absorbed. Only the main shares of the kinetic energy are given.", "The remaining notes are on the crystal's structure and ground state.", "In our tests on thirteen oxides of pentavalent V, the gap in r²SCAN was from 13% narrower than the measured one to 30% wider, and more often wider."], "values": {"infrared_active_lines": 24, "strongest_line_cm-1": 655, "its_intensity_km_per_mol": 4609, "total_intensity_km_per_mol": 9412, "highest_polar_longitudinal_frequency_cm-1": 1042, "lines": [{"frequency_cm-1": 43, "symmetry": "Bg", "relative_intensity": null, "raman_active": true, "kinetic_energy": "O 51%, V 48%"}, {"frequency_cm-1": 71, "symmetry": "Ag", "relative_intensity": null, "raman_active": true, "kinetic_energy": "V 50%, O 49%"}, {"frequency_cm-1": 81, "symmetry": "Bu (⊥ b)", "relative_intensity": 0, "raman_active": false, "kinetic_energy": "O 89%"}, {"frequency_cm-1": 84, "symmetry": "Au (∥ b)", "relative_intensity": 0, "raman_active": false, "kinetic_energy": "O 60%, Ca 21%, V 19%"}, {"frequency_cm-1": 100, "symmetry": "Ag", "relative_intensity": null, "raman_active": true, "kinetic_energy": "O 85%"}, {"frequency_cm-1": 108, "symmetry": "Ag", "relative_intensity": null, "raman_active": true, "kinetic_energy": "O 49%, V 38%"}, {"frequency_cm-1": 111, "symmetry": "Bg", "relative_intensity": null, "raman_active": true, "kinetic_energy": "O 45%, Ca 38%, V 17%"}, {"frequency_cm-1": 121, "symmetry": "Bu (⊥ b)", "relative_intensity": 0, "raman_active": false, "kinetic_energy": "O 66%, Ca 19%"}, {"frequency_cm-1": 133, "symmetry": "Ag", "relative_intensity": null, "raman_active": true, "kinetic_energy": "O 52%, Ca 26%, V 21%"}, {"frequency_cm-1": 161, "symmetry": "Bg", "relative_intensity": null, "raman_active": true, "kinetic_energy": "O 62%, Ca 22%, V 16%"}, {"frequency_cm-1": 174, "symmetry": "Au (∥ b)", "relative_intensity": 0, "raman_active": false, "kinetic_energy": "O 79%"}, {"frequency_cm-1": 180, "symmetry": "Bu (⊥ b)", "relative_intensity": 1, "raman_active": false, "kinetic_energy": "Ca 53%, O 34%"}, {"frequency_cm-1": 200, "symmetry": "Bg", "relative_intensity": null, "raman_active": true, "kinetic_energy": "O 51%, V 28%, Ca 22%"}, {"frequency_cm-1": 206, "symmetry": "Au (∥ b)", "relative_intensity": 0, "raman_active": false, "kinetic_energy": "O 67%, V 23%"}, {"frequency_cm-1": 218, "symmetry": "Bu (⊥ b)", "relative_intensity": 0, "raman_active": false, "kinetic_energy": "O 66%, V 30%"}, {"frequency_cm-1": 219, "symmetry": "Bg", "relative_intensity": null, "raman_active": true, "kinetic_energy": "O 72%, Ca 20%"}, {"frequency_cm-1": 243, "symmetry": "Au (∥ b)", "relative_intensity": 0, "raman_active": false, "kinetic_energy": "O 68%, V 32%"}, {"frequency_cm-1": 246, "symmetry": "Ag", "relative_intensity": null, "raman_active": true, "kinetic_energy": "O 72%, V 18%"}, {"frequency_cm-1": 261, "symmetry": "Bg", "relative_intensity": null, "raman_active": true, "kinetic_energy": "Ca 46%, O 44%"}, {"frequency_cm-1": 264, "symmetry": "Ag", "relative_intensity": null, "raman_active": true, "kinetic_energy": "Ca 47%, V 26%, O 26%"}, {"frequency_cm-1": 272, "symmetry": "Bu (⊥ b)", "relative_intensity": 6, "raman_active": false, "kinetic_energy": "Ca 54%, O 29%, V 16%"}, {"frequency_cm-1": 274, "symmetry": "Au (∥ b)", "relative_intensity": 5, "raman_active": false, "kinetic_energy": "O 53%, Ca 41%"}, {"frequency_cm-1": 280, "symmetry": "Bg", "relative_intensity": null, "raman_active": true, "kinetic_energy": "O 51%, Ca 42%"}, {"frequency_cm-1": 296, "symmetry": "Ag", "relative_intensity": null, "raman_active": true, "kinetic_energy": "O 97%"}, {"frequency_cm-1": 306, "symmetry": "Bu (⊥ b)", "relative_intensity": 2, "raman_active": false, "kinetic_energy": "O 80%, Ca 15%"}, {"frequency_cm-1": 307, "symmetry": "Bg", "relative_intensity": null, "raman_active": true, "kinetic_energy": "O 87%"}, {"frequency_cm-1": 333, "symmetry": "Au (∥ b)", "relative_intensity": 0, "raman_active": false, "kinetic_energy": "O 88%"}, {"frequency_cm-1": 344, "symmetry": "Bu (⊥ b)", "relative_intensity": 6, "raman_active": false, "kinetic_energy": "O 75%, V 15%"}, {"frequency_cm-1": 355, "symmetry": "Au (∥ b)", "relative_intensity": 0, "raman_active": false, "kinetic_energy": "O 87%"}, {"frequency_cm-1": 362, "symmetry": "Ag", "relative_intensity": null, "raman_active": true, "kinetic_energy": "O 82%, V 16%"}, {"frequency_cm-1": 371, "symmetry": "Bg", "relative_intensity": null, "raman_active": true, "kinetic_energy": "O 82%"}, {"frequency_cm-1": 373, "symmetry": "Bu (⊥ b)", "relative_intensity": 0, "raman_active": false, "kinetic_energy": "O 91%"}, {"frequency_cm-1": 380, "symmetry": "Ag", "relative_intensity": null, "raman_active": true, "kinetic_energy": "O 91%"}, {"frequency_cm-1": 388, "symmetry": "Bg", "relative_intensity": null, "raman_active": true, "kinetic_energy": "O 92%"}, {"frequency_cm-1": 417, "symmetry": "Au (∥ b)", "relative_intensity": 2, "raman_active": false, "kinetic_energy": "O 90%"}, {"frequency_cm-1": 502, "symmetry": "Bu (⊥ b)", "relative_intensity": 1, "raman_active": false, "kinetic_energy": "O 63%, V 36%"}, {"frequency_cm-1": 533, "symmetry": "Ag", "relative_intensity": null, "raman_active": true, "kinetic_energy": "O 69%, V 31%"}, {"frequency_cm-1": 587, "symmetry": "Au (∥ b)", "relative_intensity": 0, "raman_active": false, "kinetic_energy": "V 71%, O 29%"}, {"frequency_cm-1": 590, "symmetry": "Bg", "relative_intensity": null, "raman_active": true, "kinetic_energy": "V 71%, O 29%"}, {"frequency_cm-1": 655, "symmetry": "Bu (⊥ b)", "relative_intensity": 100, "raman_active": false, "kinetic_energy": "O 79%, V 21%", "motion": "stretches V–O"}, {"frequency_cm-1": 660, "symmetry": "Ag", "relative_intensity": null, "raman_active": true, "kinetic_energy": "O 79%, V 21%", "motion": "stretches V–O"}, {"frequency_cm-1": 819, "symmetry": "Au (∥ b)", "relative_intensity": 10, "raman_active": false, "kinetic_energy": "O 71%, V 29%", "motion": "stretches V–O"}, {"frequency_cm-1": 834, "symmetry": "Bg", "relative_intensity": null, "raman_active": true, "kinetic_energy": "O 69%, V 30%", "motion": "stretches V–O"}, {"frequency_cm-1": 877, "symmetry": "Bu (⊥ b)", "relative_intensity": 33, "raman_active": false, "kinetic_energy": "O 69%, V 31%", "motion": "stretches V–O"}, {"frequency_cm-1": 911, "symmetry": "Ag", "relative_intensity": null, "raman_active": true, "kinetic_energy": "O 67%, V 33%", "motion": "stretches V–O"}, {"frequency_cm-1": 914, "symmetry": "Au (∥ b)", "relative_intensity": 18, "raman_active": false, "kinetic_energy": "O 82%, V 18%", "motion": "stretches V–O"}, {"frequency_cm-1": 920, "symmetry": "Bg", "relative_intensity": null, "raman_active": true, "kinetic_energy": "O 81%, V 19%", "motion": "stretches V–O"}, {"frequency_cm-1": 959, "symmetry": "Bg", "relative_intensity": null, "raman_active": true, "kinetic_energy": "O 86%", "motion": "stretches V–O"}, {"frequency_cm-1": 962, "symmetry": "Au (∥ b)", "relative_intensity": 14, "raman_active": false, "kinetic_energy": "O 86%", "motion": "stretches V–O"}, {"frequency_cm-1": 986, "symmetry": "Ag", "relative_intensity": null, "raman_active": true, "kinetic_energy": "O 80%, V 20%", "motion": "stretches V–O"}, {"frequency_cm-1": 987, "symmetry": "Bu (⊥ b)", "relative_intensity": 1, "raman_active": false, "kinetic_energy": "O 78%, V 22%", "motion": "stretches V–O"}]}, "structure": {"cell": {"a": 10.572, "b": 9.799, "c": 5.902, "beta": 109.81}, "sites": [["Ca", "4e", 0, 0.1074, 0.25], ["V", "8f", 0.2011, 0.4204, 0.2384], ["O", "8f", 0.1311, 0.0672, 0.6533], ["O", "8f", 0.1397, 0.4968, 0.4537], ["O", "8f", 0.1551, 0.2601, 0.2099]], "relaxed_in": "r²SCAN", "starting_structure": "a calculated one from the Alexandria database"}, "ground_state": {"method": "r²SCAN", "program": "dft", "energy_above_hull_meV_per_atom": 7, "magnetic_order": "none"}, "notes_on_the_results": {"notes": ["The Born charges, as means over directions and each element's atoms, are 2.85 for Ca, 4.11 for V and −1.84 for O. A line's dipole needn't follow from the mean Born charges, since their principal values run from 2.22 to 3.39 for Ca, from 2.98 to 5.62 for V and from −5.57 to −0.44 for O.", "The remaining notes are on the crystal's structure and ground state.", "The crystal lies 7 meV per atom above another structure of this formula, one from the Materials Project in space group C2/m."]}, "run_times": {"this_property": ["r²SCAN DFPT Γ-point phonons, permittivity and Born charges with their ground state (18 atoms, 36 k-points, further k-points of its own for the field's response): 33 s on 16 vCPUs (AMD EPYC)."]}}